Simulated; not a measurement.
{"what": "The passage of one Co atom through monolayer InSe with one Se vacancy in the upper face.", "series": ["Metals through monolayer InSe with one Se vacancy in the upper face (the metal changes)", "Co through openings in monolayer InSe (the opening changes)", "Co through sheets with one chalcogen vacancy in the upper face (the sheet changes)"], "method": "Plane-wave PAW DFT in our DFT code, with a smooth cutoff about 510 eV, Gaussian smearing of 0.01 eV, a dipole correction and a search for lower electronic states at each minimum and top. Structures, and every value that names no other method, are from r²SCAN+rVV10 on Γ alone, at its own lattice constant. The values of HSE06+rVV10, rev-vdW-DF2, RPBE are single points at those structures, and not their own minima or saddles. HSE06's rVV10 has our DFT code's own fitted damping. RPBE has no dispersion. Each value under energies includes the change that r²SCAN+rVV10 gave on a Γ-centred 3×3 k-mesh. The periodic cell is neutral, with one guest, and the sheet free-standing, with no substrate, metal film or field. Energies are static, with no zero-point or thermal terms, and with collinear spin and no spin–orbit coupling.", "search": "The learned potential PET-MAD-S 1.6 proposed the structures: it dropped the atom on up to ten spots of each face (or of one, where they're alike) and put it at 16 random places in the sheet, all within 2.9 Å of the defect's middle, and relaxed 4 ways through, of which 3 had their minima relaxed in DFT. The minima and tops given here were then relaxed in r²SCAN+rVV10, with every atom free and the cell fixed, the tops by a climbing elastic band. The atom was also dropped into the widest channel in r²SCAN+rVV10 itself. The path is the lowest over all those hops, which may be joined through copies by symmetry. Hops that looked far lower than the highest weren't climbed. No path was tried on which the atom stays behind in place of one of the sheet's, so a lower route may exist. The landings and the path were chosen on the coarser k-mesh. In choosing the deepest minimum, one more within 0.15 eV of the lowest was also compared on the finer one.", "lab_check": "The barriers are unchecked, as we found no measured one for a metal's passage through a known opening. Against related measurements, mostly on supported sheets or bulk crystals, r²SCAN+rVV10 missed two of our marks. Taking a top under the free atom's energy plus 0.3 eV as passable, it gave 4 of 5 reported outcomes (3 of them inferred with DFT's help), but not the only one that was blocked, Au at bilayer silica. For K on graphene it gave a binding 46% (0.46 eV) stronger, and a height just over 7% lower, than those on graphite, against marks of 25% and 7%. It met our marks on 6 bond lengths in graphene's holes (1.2% off on average; 4 are EXAFS fits of N-doped carbon powders) and on adatoms' sites and magnetism (5 of 6 right, but not Co's site).", "known_errors": "The search can miss a lower path or minimum. A second one, with other random starts and twice the effort, moved 5 of 58 random cases' barriers by over 0.1 eV: one down by 0.4 eV (53%), and four up by 8 to 14%. Another learned potential led DFT to a barrier over 0.1 eV lower in 2 of 27 (by 4 to 5%), and to such a deeper minimum in 1 of 28 (by 7% of its binding). Cells about twice as large moved 10 barriers by 0.05 eV on average (1.5% of their mean, but 45% of the smallest), and their binding energies by up to 7%, though the cases that depend most on the k-mesh weren't among them. In 4 cases VASP, on the same structures, differed by up to 0.02 eV in the barrier (at most 8%) and up to 0.13 eV in the binding energy (29% of that one).", "definitions": "A minimum counts if the guest has pulled none of the sheet's atoms from its place and lies within 3.7 Å of the defect's axis, or else only where no other was found. A landing is the lowest such one that an atom dropped from that side relaxed into, which can lie within the sheet, or at which the proposed paths stopped at over 3.2 Å from the middle on that side, if the way from there has the same top. A barrier is the path's top over that landing, so it leaves out the energy to get away again afterwards. The binding energy is the free atom's and the empty sheet's, less that of the deepest minimum that counts, which needn't lie on the path. A height is over the sheet's middle plane, as that lies about the atom. The solid metal is hcp Co. An atom is out of its place if it has lost over half of its bonds or, except at a landing, if the guest has taken its site. Such exchanges weren't searched for, and can lie much deeper.", "empty_sheet": {"cell": "In32Se31", "unstrained_lattice_constant_A": 4.007, "faces_are_alike": false, "widest_straight_channel_radius_to_the_nuclei_A": 2.16, "cell_moment_muB": {"r²SCAN+rVV10": 0.0, "HSE06+rVV10": 0.0, "rev-vdW-DF2": 0.0, "RPBE": 0.0}, "highest_filled_and_lowest_empty_level_from_the_upper_vacuum_eV": {"r²SCAN+rVV10": [-5.92, -4.2], "HSE06+rVV10": [-6.11, -4.07]}, "about": "This is the lowest form that was found from starts near the plain cut. One whose atoms have hopped to other sites could be lower.", "largest_move_as_the_opening_relaxed_A": 0.35}, "free_atom_moment_muB": {"r²SCAN+rVV10": 3.0, "HSE06+rVV10": 3.0, "rev-vdW-DF2": 3.0, "RPBE": 3.0}, "outcome": "On the way from below the atom meets a trap, out of which it has to climb about 0.6 eV in r²SCAN+rVV10, more than the barrier from that side.", "energies": {"barrier_from_above_eV": {"r²SCAN+rVV10": 0.76, "HSE06+rVV10": 0.65, "rev-vdW-DF2": 0.73, "RPBE": 0.8}, "barrier_from_below_eV": {"r²SCAN+rVV10": 0.38, "HSE06+rVV10": 0.48, "rev-vdW-DF2": 0.23, "RPBE": 0.43}, "binding_energy_eV": {"r²SCAN+rVV10": 4.21, "HSE06+rVV10": 3.25, "rev-vdW-DF2": 4.5, "RPBE": 3.7}, "top_over_the_free_atom_eV": {"r²SCAN+rVV10": -2.26, "HSE06+rVV10": -1.58, "rev-vdW-DF2": -2.48, "RPBE": -1.7}, "top_over_the_deepest_minimum_eV": {"r²SCAN+rVV10": 1.96, "HSE06+rVV10": 1.67, "rev-vdW-DF2": 2.01, "RPBE": 2.0}, "deepest_minimum_over_the_solid_metal_eV": {"r²SCAN+rVV10": 0.68}, "top_over_the_solid_metal_eV": {"r²SCAN+rVV10": 2.64}}, "rates": {"about": "log₁₀ of the passages a second of an atom at the upper landing, by Arrhenius's law with an assumed, and not calculated, attempt frequency of 10¹³ per second. It leaves out getting away on the far side, and the atom's leaving by easier ways.", "at_100_C": {"r²SCAN+rVV10": 2.7, "HSE06+rVV10": 4.2, "rev-vdW-DF2": 3.1, "RPBE": 2.2, "spread_in_decades": 2.0}, "at_400_C": {"r²SCAN+rVV10": 7.3, "HSE06+rVV10": 8.1, "rev-vdW-DF2": 7.5, "RPBE": 7.0, "spread_in_decades": 1.1}}, "landing_from_above": {"nearest_neighbours_A": {"Se": [2.28, 2.32], "In": [2.6, 2.61, 2.62]}, "guest_hirshfeld_moment_muB": 1.57, "guest_bader_charge_e": 0.21, "largest_move_of_a_sheet_atom_A": 0.34, "cell_moment_muB": {"r²SCAN+rVV10": 1.0, "HSE06+rVV10": 1.0, "rev-vdW-DF2": 1.0, "RPBE": 1.0}, "highest_filled_and_lowest_empty_level_from_the_upper_vacuum_eV": {"r²SCAN+rVV10": [-5.35, -4.53], "HSE06+rVV10": [-5.45, -4.43]}}, "deepest_minimum": {"nearest_neighbours_A": {"In": [2.5, 2.5, 2.5, 2.63, 2.63, 2.63]}, "guest_hirshfeld_moment_muB": 1.0, "guest_bader_charge_e": -0.31, "largest_move_of_a_sheet_atom_A": 0.18, "cell_moment_muB": {"r²SCAN+rVV10": 1.0, "HSE06+rVV10": 1.0, "rev-vdW-DF2": 1.0, "RPBE": 1.0}, "highest_filled_and_lowest_empty_level_from_the_upper_vacuum_eV": {"r²SCAN+rVV10": [-5.46, -4.14], "HSE06+rVV10": [-5.91, -3.95]}}, "top_of_the_path": {"nearest_neighbours_A": {"Se": [2.5, 2.53, 2.53], "In": [2.56, 2.56, 2.57]}, "guest_hirshfeld_moment_muB": 1.55, "guest_bader_charge_e": 0.3, "largest_move_of_a_sheet_atom_A": 0.28, "cell_moment_muB": {"r²SCAN+rVV10": 1.0, "HSE06+rVV10": 1.0, "rev-vdW-DF2": 1.0, "RPBE": 1.0}, "highest_filled_and_lowest_empty_level_from_the_upper_vacuum_eV": {"r²SCAN+rVV10": [-5.17, -4.48], "HSE06+rVV10": [-5.2, -4.37]}, "energy_of_bending_the_sheet_alone_eV": 0.76}, "structures": {"about": "Cartesian positions in Å, from r²SCAN+rVV10, of the guest and of 24 of the sheet's atoms about its way.", "cell": [[16.03, 0.0, 0.0], [-8.015, 13.882, 0.0], [0.0, 0.0, 19.0]], "empty": ["In -1.70 0.98 1.35", "In -1.94 1.12 -1.46", "Se 0.00 0.00 -2.88", "In -3.98 4.58 1.42", "In -4.00 4.61 -1.37", "Se -1.94 3.34 2.62", "Se -2.00 3.47 -2.66", "In 0.00 -1.97 1.35", "In 0.00 -2.24 -1.46", "Se 1.92 -3.35 2.62", "Se 2.01 -3.47 -2.66", "In 1.70 0.98 1.35", "In 1.94 1.12 -1.46", "Se 3.86 0.01 2.62", "Se 4.01 0.00 -2.66", "In 0.00 4.62 1.38", "In 0.00 4.64 -1.40", "Se 1.94 3.34 2.62", "Se 2.00 3.47 -2.66", "In 3.98 4.58 1.42", "Se -3.86 0.01 2.62", "Se -4.01 0.00 -2.66", "Se -1.92 -3.35 2.62", "Se -2.01 -3.47 -2.66"], "landing_from_above": ["Co 0.01 2.50 2.65", "In -1.73 1.07 1.37", "In -1.95 1.07 -1.43", "Se -0.01 -0.05 -2.82", "In -4.04 4.63 1.35", "In -3.99 4.60 -1.43", "Se -2.06 3.54 2.82", "Se -1.97 3.44 -2.64", "In 0.11 -2.09 1.31", "In 0.00 -2.36 -1.50", "Se 1.98 -3.45 2.64", "Se 2.05 -3.51 -2.74", "In 1.49 0.73 1.42", "In 1.92 1.05 -1.35", "Se 3.82 0.01 2.63", "Se 3.98 -0.01 -2.65", "In 0.03 4.80 1.41", "In 0.00 4.65 -1.38", "Se 2.06 3.48 2.83", "Se 1.97 3.41 -2.60", "In 4.02 4.62 1.39", "Se -3.85 0.04 2.63", "Se -4.02 0.00 -2.69", "Se -1.88 -3.35 2.59", "Se -2.04 -3.51 -2.75"], "deepest_minimum": ["Co 0.00 0.00 -0.07", "In -1.74 1.00 1.42", "In -1.90 1.09 -1.52", "Se 0.00 0.00 -3.05", "In -4.00 4.59 1.42", "In -4.01 4.61 -1.37", "Se -1.97 3.37 2.63", "Se -2.01 3.48 -2.66", "In 0.00 -2.01 1.42", "In 0.00 -2.19 -1.53", "Se 1.93 -3.39 2.63", "Se 2.00 -3.48 -2.66", "In 1.74 1.00 1.42", "In 1.89 1.09 -1.52", "Se 3.90 0.02 2.63", "Se 4.02 0.00 -2.66", "In 0.00 4.61 1.39", "In 0.00 4.62 -1.39", "Se 1.97 3.37 2.63", "Se 2.01 3.48 -2.66", "In 4.00 4.59 1.42", "Se -3.90 0.02 2.63", "Se -4.02 0.00 -2.66", "Se -1.93 -3.39 2.63", "Se -2.00 -3.48 -2.66"], "top_of_the_path": ["Co 0.00 2.32 -1.72", "In -1.84 0.80 1.45", "In -2.20 1.04 -1.39", "Se 0.00 0.08 -2.81", "In -3.98 4.56 1.40", "In -3.96 4.61 -1.38", "Se -1.95 3.26 2.56", "Se -1.98 3.51 -2.75", "In 0.00 -1.77 1.40", "In 0.00 -2.18 -1.37", "Se 1.91 -3.32 2.61", "Se 2.00 -3.42 -2.63", "In 1.84 0.80 1.45", "In 2.20 1.04 -1.39", "Se 4.04 -0.03 2.75", "Se 4.10 -0.05 -2.74", "In 0.00 4.52 1.34", "In 0.00 4.88 -1.45", "Se 1.95 3.26 2.56", "Se 1.98 3.50 -2.75", "In 3.98 4.56 1.40", "Se -4.05 -0.03 2.75", "Se -4.10 -0.05 -2.74", "Se -1.91 -3.32 2.61", "Se -2.00 -3.42 -2.63"]}, "run_times": ["relaxation with r²SCAN+rVV10 in our DFT code (4 atoms): 9 s on 8 vCPUs (AMD EPYC).", "starting structures, relaxed by the learned potential PET-MAD-S 1.6 (63 atoms): 28 s on 4 vCPUs (AMD EPYC).", "r²SCAN+rVV10 relaxations in our DFT code, with searches for lower electronic states, 32 runs (63 to 64 atoms): 47 to 1,278 s each on 16 vCPUs (AMD EPYC, Intel Xeon).", "a search for resting places and paths, by the learned potential PET-MAD-S 1.6 (64 atoms): 659 s on 8 vCPUs (AMD EPYC).", "r²SCAN+rVV10 climbing elastic band in our DFT code, with a search for lower electronic states at its top, 9 runs (64 atoms): 1,677 to 5,078 s each on 16 vCPUs (AMD EPYC).", "single points in our DFT code, with searches for lower electronic states, by r²SCAN+rVV10, rev-vdW-DF2, RPBE, 7 runs (1 to 64 atoms): 174 to 1,212 s each on 16 vCPUs (AMD EPYC, Intel Xeon).", "HSE06+rVV10 single point in our DFT code, started from r²SCAN+rVV10's, with searches for lower electronic states, 5 runs (1 to 64 atoms): 26 to 58 s each on one H200.", "single points in our DFT code, with searches for lower electronic states, by r²SCAN+rVV10 (63 atoms): 73 s on 16 vCPUs (AMD EPYC).", "HSE06+rVV10 single point in our DFT code, started from r²SCAN+rVV10's, with searches for lower electronic states (63 atoms): 1,038 s on 16 vCPUs (AMD EPYC).", "r²SCAN+rVV10 relaxation of the solid metal in our DFT code (2 atoms): 12 s on 8 vCPUs (AMD EPYC)."]}